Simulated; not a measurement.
{"formula": "CaNi2(P2O7)2", "space_group": "P1", "property": "band gap and magnetic moments under pressure", "method": {"name": "r²SCAN+U (U = 2.4 eV on Ni), from cells of slightly less and more volume with the shape and atoms relaxed, at 0 K", "program": "dft", "known_error": "In our tests of r²SCAN on nine mostly stiff crystals without moments, the gap's dE/d ln V was on average 1.0 eV from the measured one and its dE/dP 7 meV per GPa, though a soft crystal's error per GPa can be many times that, and those tests say nothing of a magnet's slopes."}, "notes": ["The remaining notes are on the crystal's structure and ground state.", "In our tests on oxides, the gap in r²SCAN with a U missed measured ones by 0.5 eV on average, and was about as often too wide as too narrow.", "r²SCAN+U can choose the wrong magnetic order, or give one to a crystal that really has none."], "values": {"gap_slope_with_pressure_meV_per_GPa": 26.3, "gap_slope_with_log_volume_eV": -1.7, "least_direct_gap_slope_with_log_volume_eV": -1.71, "log_moment_slope_with_log_volume": 0.01, "hydrostatic_bulk_modulus_GPa": 64.7}, "structure": {"cell": {"a": 6.425, "b": 6.544, "c": 6.437, "alpha": 67.09, "beta": 88.53, "gamma": 84.12}, "sites": [["Ca", "1a", -0.0246, 0.0277, -0.0611], ["Ni", "1a", 0.2226, 0.1703, 0.387], ["Ni", "1a", 0.5112, 0.3751, 0.9662], ["P", "1a", 0.0057, 0.5015, 0.9343], ["P", "1a", 0.2468, 0.6386, 0.5059], ["P", "1a", 0.4892, 0.9058, 0.8459], ["P", "1a", 0.7313, 0.0556, 0.4269], ["O", "1a", 0.0703, 0.6469, 0.6802], ["O", "1a", 0.203, 0.4673, 0.4115], ["O", "1a", 0.1925, 0.3204, 0.0369], ["O", "1a", 0.2456, 0.8746, 0.3367], ["O", "1a", 0.2821, 0.0225, 0.7252], ["O", "1a", 0.4522, 0.5336, 0.6364], ["O", "1a", 0.4733, 0.6712, 1.0072], ["O", "1a", 0.5396, 0.2124, 0.3066], ["O", "1a", 0.5853, 0.0596, 0.9371], ["O", "1a", 0.6483, 0.8837, 0.6561], ["O", "1a", 0.8131, 0.922, 0.2889], ["O", "1a", 0.8247, 0.3775, 0.9159], ["O", "1a", 0.909, 0.1571, 0.4892], ["O", "1a", 0.9614, 0.6619, 0.0451]], "relaxed_in": "r²SCAN+U (U = 2.4 eV on Ni)", "starting_structure": "a calculated one from the Materials Project"}, "ground_state": {"method": "r²SCAN+U", "program": "dft", "energy_above_hull_meV_per_atom": 109, "band_gap_eV": 0.4, "magnetic_order": "antiferromagnetic"}, "notes_on_the_results": {"notes": ["With 2% less and more volume (steps of 0.02 in ln V), and the shape and atoms relaxed, in the same magnetic order, the pressure changes by +1.38 and −1.21 GPa, which is a bulk modulus of 64.7 GPa. Each 1% of volume changes a by 0.16%, b by 0.25% and c by 0.62%, and the angles too.", "The r²SCAN+U gap changes by +37 meV when squeezed and by −31 meV when stretched, so dE/d ln V is −1.70 eV and dE/dP is 26.3 meV per GPa.", "The least direct gap changes by +36 meV when squeezed and by −32 meV when stretched, so its dE/d ln V is −1.71 eV and its dE/dP is 26.4 meV per GPa.", "The integral of the spin density's size, which is 0.29 μB per atom, changes by −0.01% when squeezed and by +0.02% when stretched, so d ln m/d ln V is 0.01."]}, "run_times": {"this_property": ["r²SCAN+U relaxation in a fixed cell, 9 runs (42 atoms, 90 k-points, spin-polarised): from 4.3 min (6 steps) to 11 min (8 steps) on 16 vCPUs (Intel Xeon), summing to 65 min.", "r²SCAN+U single point with band energies, 3 runs (42 atoms, 90 k-points, spin-polarised): from 2.2 min (bands at 41 k-points) to 3.3 min (bands at 45 k-points) on 16 vCPUs (Intel Xeon), summing to 8.4 min.", "Together these used 20 vCPU-hours."]}}